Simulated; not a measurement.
{"defect": "interstitial O", "place": "3.4 Å into the amorphous In₃GaZn₂O₈ from interface 2, amorphous In₃GaZn₂O₈ over amorphous Al₂O₃", "stack": "amorphous Al₂O₃ on amorphous In₃GaZn₂O₈", "series": ["interstitial O in a stack of amorphous Al₂O₃ on amorphous In₃GaZn₂O₈, by its depth at interface 2, amorphous In₃GaZn₂O₈ over amorphous Al₂O₃"], "model": "The clean cell has 270 atoms and is 11.0 × 11.0 Å in the plane. It repeats 15 Å of amorphous In₃GaZn₂O₈ and 12 Å of amorphous Al₂O₃, with no vacuum. The periodic stack has 15 Å of amorphous In₃GaZn₂O₈ and 12 Å of amorphous Al₂O₃, with two abrupt interfaces and no hydrogen. Both glasses were melted and quenched together, with walls to keep their cations from mixing, on the learned potential NEP89, and then annealed on the learned potential PET-MAD, while a restraint kept the layers from polarising along the normal. This one was chosen from 8 that r²SCAN relaxed, by their energies, gaps, built-in fields and odd coordinations. It was quenched as InGaZnO₄, and In then replaced half of the Ga, evenly in depth and on the sites with more neighbours. r²SCAN aged it by keeping whichever of 882 local disturbances lowered it, and relaxed its atoms and its period at a fixed area. The glass rearranged on that replacement, with atoms moving by up to 2.1 Å, so a site may have other neighbours than in the InGaZnO₄ stack. It is one model of many possible local structures.", "method": "Plane-wave PAW DFT in our DFT code, with waves that fade out about a cutoff of 510 eV and end at 561, the one k-point (¼, ¼, ¼) and 0.01 eV of Gaussian smearing. The meta-GGA r²SCAN and the screened hybrid HSE06 each relaxed all the atoms, at a fixed lattice. The learned potential PET-MAD, which knows no charge, relaxed 80 starts near this site and proposed 32 forms. Rough neutral single points, and then the relaxed states' orbitals, suggested which charges could be stable with the Fermi level between about -0.2 and 2.5 eV on HSE06's scale below. No charge past ±4 was tried, nor past ±2 in a cell that differs from the clean one only by an O atom or an added H. r²SCAN relaxed the likeliest forms, and some that were built by rule, with the charge +2, +1, 0, −1 or −2. In each charge that it held, it also relaxed any new form among the lowest two that another learned potential found from those forms and 32 or more distortions. That search had two rounds, whose starts and forms are counted together, repeats included. The second had more and other distortions, and handed up to twice as many forms to r²SCAN. Where the added atom had taken a like atom's site, the atoms were numbered anew so that the interstitial comes last, if that centred the model of the images better or let a lower form at the same place count. HSE06 relaxed the lowest of them and further starts, with the charge 0, −1 or −2. Each charge's lowest state was then solved again, in every functional, with a free spin and a search for lower electronic states. A charge counts only if it stays at the defect. Its periodic images are removed by this study's own solution of Komsa and Pasquarello's model, with a Gaussian charge and a fitted dipole between layers of calculated permittivity, lined up at the far atoms. As a check, HSE06 relaxed each state again in a cell of twice the area, without that search. A layer's band edges are calculated apart, in the same functional on a k-mesh, and lined up by the potential at its inner atoms. They are the bulk material's, and lack a thin layer's confinement, though a monolayer's are those of the lone sheet. A crystal's have r²SCAN's shift from spin–orbit coupling, which nothing else has, and a glass's lie in the tails of its bands. No energy has vibrations or temperature.", "known_errors": "Against 10 measured levels of dangling bonds at Si and SiC under SiO₂, HSE06 was 0.58 eV off on average (28% of the gap). That failed our check, as it did no better between like cases than predicting no change. On Si its +1/0 levels were on average 0.31 eV too low (28%), and its 0/−1 levels 0.13 eV too high (12%). On SiC those of a C adatom over a second-layer C, which may not be the measured centre, were 2.01 eV too high (62%). Against 46 measured levels of main-group defects in bulk crystals, placed in the middle of such stacks' channels, HSE06 gave a value for 43, and was 0.13 eV off on average (7% of the gap). That missed our marks, but beat predicting no change between like cases. Against 24 measured levels of transition metals placed likewise, HSE06 was 0.18 eV off on average (13% of the gap). That passed our check. Against 9 measured levels in insulators, which are less surely assigned, HSE06 gave a value for 7, and was 0.54 eV off on average (8% of the insulator's calculated gap), mostly too low. That missed our marks, but beat predicting no change between like cases. Against 36 measured valence offsets at insulators, HSE06 was 0.73 eV off on average (36% of their size), mostly too low. That missed our marks, but beat predicting no change between like cases. HSE06's isotropic hyperfine couplings were a median of 22% from 9 measured ones. That missed our marks, but beat predicting no change between like cases. A 4×4 k-mesh moved r²SCAN's formation energies of seven defects by up to 0.03 eV (about 1%) in a stack on Si that is 12 Å wide, and a Si vacancy's by 0.18 eV (about 5%) in one of 11 Å. The search for forms had one round unless the method says two, and it can miss a lower one, above all in a glass. After one round, a harder search put some charge over 0.1 eV lower in r²SCAN in 18 of 70 random defects, by 0.55 eV on average (19% of those formation energies) and up to 1.3. After two, a third round did so in 8 of 50 others, by 0.47 eV on average (23% of those formation energies) and up to 1.0. A state with fewer than two unpaired electrons had our DFT code's light search for lower electronic states, and its standard one lowered none of 180 such states. In 139 defects, VASP's r²SCAN levels on the same structures differed by 0.02 eV on average (0.8% of the first layer's HSE06 gap).", "notes": ["A level within about 1 eV of an edge of amorphous In₃GaZn₂O₈ may be that of a carrier which the glass traps by itself, beside the defect.", "In charge −1 it lies 1.0 Å into the amorphous In₃GaZn₂O₈ from interface 2, amorphous In₃GaZn₂O₈ over amorphous Al₂O₃.", "In charge −2 it lies 1.1 Å into the amorphous In₃GaZn₂O₈ from interface 2, amorphous In₃GaZn₂O₈ over amorphous Al₂O₃."], "conventions": "Edges, levels and orbitals count from each functional's own valence edge of amorphous In₃GaZn₂O₈, where that layer comes nearest to the defect. A formation energy has the Fermi level there, and exchanges atoms with O₂ molecules. Atoms keep their numbers in the clean stack. The near atoms' places count from the defect's centre, with z across the layers. Each is at its periodic image nearest that, so a bond may cross the cell's edge. An IAO charge is an atom's charge in our DFT code's intrinsic atomic orbitals. A distortion includes any shift of whole layers against each other, which so small a cell can exaggerate.", "band_edges_eV": {"HSE06": {"amorphous In₃GaZn₂O₈": {"valence": 0.0, "conduction": 2.26}, "amorphous Al₂O₃": {"valence": -0.49, "conduction": 4.95}}, "HISS": {"amorphous In₃GaZn₂O₈": {"valence": 0.0, "conduction": 3.19}, "amorphous Al₂O₃": {"valence": -0.58, "conduction": 5.92}}, "TASK": {"amorphous In₃GaZn₂O₈": {"valence": 0.0, "conduction": 2.07}, "amorphous Al₂O₃": {"valence": -0.62, "conduction": 5.5}}, "r²SCAN": {"amorphous In₃GaZn₂O₈": {"valence": 0.0, "conduction": 1.18}, "amorphous Al₂O₃": {"valence": -0.5, "conduction": 3.87}}}, "lowest held charges as the Fermi level rises through the gap of amorphous In₃GaZn₂O₈": {"HSE06": ["0", "−2"], "HISS": ["0", "−2"], "TASK": ["0", "−2"], "r²SCAN": ["0", "−2"]}, "charge_transition_levels": [{"charges": "0/−1", "eV": {"r²SCAN": 0.67}, "against amorphous In₃GaZn₂O₈": {"in the gap": ["HSE06", "TASK", "r²SCAN"]}, "in_HSE06": {"both_charges_can_be_the_lowest": false, "mass_weighted_distortion_angstrom_root_u": 13.8, "note": "The two charges differ in their bonds, so the distortion and any relaxation energy include that rebonding, which may have a barrier.", "from the edges of amorphous In₃GaZn₂O₈, eV": {"under_conduction": 0.52}, "from the edges of amorphous Al₂O₃, eV": {"over_valence": 2.23, "under_conduction": 3.21}, "eV in a cell of twice the area": 1.76}}, {"charges": "0/−2", "eV": {"HSE06": 1.49, "HISS": 1.99, "TASK": 0.57, "r²SCAN": 0.6}, "against amorphous In₃GaZn₂O₈": {"in the gap": ["HSE06", "HISS", "TASK", "r²SCAN"]}, "in_HSE06": {"both_charges_can_be_the_lowest": true, "mass_weighted_distortion_angstrom_root_u": 13.9, "note": "The two charges differ in their bonds, so the distortion and any relaxation energy include that rebonding, which may have a barrier.", "from the edges of amorphous In₃GaZn₂O₈, eV": {"over_valence": 1.49, "under_conduction": 0.77}, "from the edges of amorphous Al₂O₃, eV": {"over_valence": 1.98, "under_conduction": 3.46}, "eV in a cell of twice the area": 1.51}}, {"charges": "−1/−2", "eV": {"r²SCAN": 0.54}, "against amorphous In₃GaZn₂O₈": {"in the gap": ["HSE06", "TASK", "r²SCAN"]}, "in_HSE06": {"both_charges_can_be_the_lowest": false, "mass_weighted_distortion_angstrom_root_u": 4.6, "from the edges of amorphous In₃GaZn₂O₈, eV": {"under_conduction": 1.02}, "from the edges of amorphous Al₂O₃, eV": {"over_valence": 1.73, "under_conduction": 3.71}, "at the fixed atoms of charge −2": {"vertical_level_eV": 0.15, "relaxation_energy_eV": 1.09}, "eV in a cell of twice the area": 1.27}}], "U = E(q+1) + E(q−1) − 2E(q), in eV, by q": {"−1": {"HSE06": -0.5, "r²SCAN": -0.13}}, "charge_states": [{"charge": "0", "formation_energy_eV": {"HSE06": 0.6, "HISS": 0.4, "r²SCAN": 0.55}, "in_HSE06": {"net_spin_moment_mu_B": 0, "atoms": [{"atom": "O271", "bonds_angstrom": {"O256": 1.443, "Zn58": 1.997, "In34": 2.143}, "bond_angles_degrees": [98.5, 115.4, 124.3], "iao_charge": -0.54}, {"atom": "In9", "bonds_angstrom": {"O93": 2.06, "O128": 2.079, "O121": 2.175, "O92": 2.237, "O89": 2.285, "O96": 2.447}, "iao_charge": 1.22, "iao_charge_in_the_clean_stack": 1.19}, {"atom": "O97", "bonds_angstrom": {"Al165": 1.787, "Al187": 1.838, "Al170": 1.915}, "bond_angles_degrees": [96.1, 114.4, 139.1], "iao_charge": -0.89, "iao_charge_in_the_clean_stack": -0.86}, {"atom": "In21", "bonds_angstrom": {"O110": 2.08, "O203": 2.109, "O265": 2.175, "O237": 2.184, "O72": 2.291}, "iao_charge": 1.2, "iao_charge_in_the_clean_stack": 1.2}, {"atom": "O67", "bonds_angstrom": {"Ga20": 2.029, "Zn48": 2.125, "In34": 2.137}, "bond_angles_degrees": [85.2, 92.3, 154.0], "iao_charge": -0.9, "iao_charge_in_the_clean_stack": -0.84}, {"atom": "In34", "bonds_angstrom": {"O195": 2.041, "O231": 2.068, "O67": 2.137, "O271": 2.143, "O243": 2.23}, "iao_charge": 1.17, "iao_charge_in_the_clean_stack": 1.14}, {"atom": "O121", "bonds_angstrom": {"Ga5": 1.846, "Zn48": 1.852, "In9": 2.175}, "bond_angles_degrees": [92.4, 113.9, 147.6], "iao_charge": -0.99, "iao_charge_in_the_clean_stack": -0.97}, {"atom": "Zn48", "bonds_angstrom": {"O121": 1.852, "O76": 1.989, "O247": 2.037, "O67": 2.125}, "bond_angles_degrees": [82.3, 87.1, 108.1, 114.0, 120.5, 140.6], "iao_charge": 1.52, "iao_charge_in_the_clean_stack": 1.52}], "new_bonds_angstrom": {"In9–O121": 2.17, "In34–O271": 2.14, "Zn48–O67": 2.12, "Zn58–O271": 2.0, "O93–Al170": 1.87, "Al170–O222": 2.23, "O256–O271": 1.44}, "broken_bonds_angstrom": {"In9–O97": 2.58, "In21–O67": 2.58, "In34–O121": 3.77, "Zn48–O93": 3.2, "Zn58–O256": 2.63, "Al165–O222": 2.68}, "largest_move_of_a_host_atom_angstrom": {"within 5 Å": 1.27, "beyond": 0.98}, "included_correction_for_periodic_images_eV": -0.07, "near_atoms_angstrom": {"O271": [0.0, 0.0, 0.0], "O256": [-1.07, 0.93, -0.3], "Zn58": [-1.06, -1.69, -0.02], "In34": [1.31, 0.59, 1.59], "O257": [-1.34, -1.97], "Ga5": [0.61, -1.34, -2.47], "O135": [0.42, 0.57, -2.81], "Zn42": [-2.67, 0.56, 0.99], "O231": [0.98, 2.56, 1.08], "O121": [2.15, -1.47, -1.45], "O227": [-1.28, 1.45], "In32": [-1.63, 0.88, -2.42], "In35": [-0.74, 3.13, 0.13], "O195": [0.05, 0.46, 3.2], "O243": [1.73, -1.48, 2.33], "O238": [-0.33, -3.21, 0.78], "Zn48": [3.36, -0.61, -0.35], "O67": [3.43, 0.58, 1.41], "O96": [0.72, -3.45], "O76": [4.51, 0.85, -1.06], "O89": [1.39, -2.03, -4.14], "O247": [4.38, -2.03, 0.69], "In9": [3.05, -2.89, -2.83], "Ga20": [5.21, 1.25, 0.68], "O110": [2.07, 2.23, 4.6], "In21": [3.85, 1.94, 3.56], "O203": [3.68, 3.64, 2.33], "O93": [4.75, -1.73, -3.01], "O237": [4.2, -0.11, 4.22], "O265": [-5.29, 1.59, 2.5], "O128": [4.04, -4.26, -1.62], "O92": [2.36, -4.72, -3.92], "Al170": [-5.25, -2.29, -4.49], "O97": [4.18, -3.18, -5.13], "O72": [5.07, 2.57, 5.39], "Al187": [3.5, -4.88, -5.27], "Al165": [3.62, -2.62, -6.74]}}, "change of HSE06's formation energy in a cell of twice the area, eV": 0.03, "higher_forms_without_the_electronic_search": {"r²SCAN": [{"net_spin_moment_mu_B": 0, "new_bonds_angstrom": {"In34–O271": 2.13, "Zn48–O67": 2.16, "Zn58–O271": 2.05, "O93–Al170": 1.94, "O121–O271": 1.5, "Al170–O222": 2.16}, "broken_bonds_angstrom": {"In34–O121": 3.19, "Zn48–O93": 3.12, "Al165–O222": 2.71}}, {"eV_higher": 0.52, "net_spin_moment_mu_B": 0, "new_bonds_angstrom": {"In34–O271": 2.16, "Zn48–O67": 2.21, "Zn48–O271": 1.9, "O93–Al170": 1.94, "O121–O271": 1.49, "Al170–O222": 2.07}, "broken_bonds_angstrom": {"In34–O121": 3.22, "Zn48–O93": 3.1, "Zn48–O121": 2.45, "Al165–O222": 2.73}}, {"eV_higher": 0.64, "net_spin_moment_mu_B": 0, "new_bonds_angstrom": {"Zn46–O77": 2.2, "Zn46–O128": 2.28, "O135–O271": 1.52, "Al181–O271": 1.78}, "broken_bonds_angstrom": {"Zn46–O136": 2.91}}, {"eV_higher": 0.68, "net_spin_moment_mu_B": 2, "new_bonds_angstrom": {"Ga5–O271": 1.89, "In9–O271": 2.08, "Zn48–O271": 1.91, "Zn58–O121": 2.03, "O73–Al151": 1.96, "O93–Al170": 1.84}, "broken_bonds_angstrom": {"In9–O89": 2.55, "Zn48–O93": 3.36, "Al151–O233": 2.63}}, {"eV_higher": 0.77, "net_spin_moment_mu_B": 0, "new_bonds_angstrom": {"In32–O271": 2.15, "O135–O271": 1.5, "Al181–O271": 1.86}, "broken_bonds_angstrom": {"In32–O135": 3.11}}, {"eV_higher": 0.82, "net_spin_moment_mu_B": 0, "new_bonds_angstrom": {"In34–O271": 2.1, "In35–O271": 2.3, "O231–O271": 1.55}, "broken_bonds_angstrom": {"In34–O231": 2.67}}, {"eV_higher": 0.86, "net_spin_moment_mu_B": 0, "new_bonds_angstrom": {"In9–O121": 2.22, "In27–O252": 2.4, "In34–O271": 2.18, "In35–O271": 2.2, "Zn48–O67": 2.18, "O93–Al170": 1.88, "Al170–O222": 2.08, "O256–O271": 1.46}, "broken_bonds_angstrom": {"In9–O97": 2.61, "In34–O121": 3.84, "In35–O256": 2.88, "Zn48–O93": 3.2, "Al165–O222": 2.75, "Al187–O249": 2.5}}]}}, {"charge": "−1", "formation_energy_eV": {"r²SCAN": 1.22}, "in_HSE06": {"net_spin_moment_mu_B": 1, "atoms": [{"atom": "O271", "bonds_angstrom": {"Ga5": 1.857, "Zn48": 1.92, "In9": 2.021}, "bond_angles_degrees": [105.0, 112.6, 115.5], "iao_charge": -0.94}, {"atom": "O69", "bonds_angstrom": {"Al170": 1.885, "In27": 2.143}, "bond_angles_degrees": [112.5], "iao_charge": -0.55, "iao_charge_in_the_clean_stack": -0.86}, {"atom": "Ga5", "bonds_angstrom": {"O271": 1.857, "O257": 1.939, "O135": 1.978, "O89": 1.986, "O96": 2.073}, "iao_charge": 1.07, "iao_charge_in_the_clean_stack": 1.07}, {"atom": "O121", "bonds_angstrom": {"Zn48": 1.954, "Zn58": 1.986, "In34": 2.04}, "bond_angles_degrees": [95.8, 99.7, 154.0], "iao_charge": -1.1, "iao_charge_in_the_clean_stack": -0.97}, {"atom": "In9", "bonds_angstrom": {"O271": 2.021, "O128": 2.046, "O92": 2.154, "O93": 2.217, "O97": 2.256}, "iao_charge": 1.22, "iao_charge_in_the_clean_stack": 1.19}, {"atom": "O89", "bonds_angstrom": {"Al160": 1.743, "Al143": 1.968, "Ga5": 1.986}, "bond_angles_degrees": [99.7, 112.0, 147.2], "iao_charge": -0.86, "iao_charge_in_the_clean_stack": -0.82}, {"atom": "In26", "bonds_angstrom": {"O93": 2.037, "O80": 2.071, "O87": 2.215, "O76": 2.238, "O198": 2.366}, "iao_charge": 1.23, "iao_charge_in_the_clean_stack": 1.22}, {"atom": "Zn48", "bonds_angstrom": {"O271": 1.92, "O121": 1.954, "O247": 2.054, "O76": 2.103}, "bond_angles_degrees": [85.4, 97.7, 100.1, 122.6, 124.1, 125.0], "iao_charge": 1.52, "iao_charge_in_the_clean_stack": 1.52}], "new_bonds_angstrom": {"Ga5–O271": 1.86, "In9–O271": 2.02, "Zn48–O271": 1.92, "Zn58–O121": 1.99, "O73–Al151": 1.92, "O93–Al170": 1.81, "O139–Al141": 2.16}, "broken_bonds_angstrom": {"Ga5–O121": 2.49, "In9–O89": 2.8, "In26–O69": 2.58, "Zn48–O93": 3.44, "Al151–O233": 2.64}, "largest_move_of_a_host_atom_angstrom": {"within 5 Å": 1.31, "beyond": 0.52}, "hirshfeld_spins": {"O69": 0.69, "O93": 0.24}, "hyperfine_couplings_MHz": [{"atom": "O69", "isotope": "O-17", "isotropic": -42.1, "principal_values": [-268.3, 69.6, 72.4]}, {"atom": "In27", "isotope": "In-115", "isotropic": -134.2, "principal_values": [-139.8, -132.9, -129.8]}, {"atom": "In9", "isotope": "In-115", "isotropic": -116.0, "principal_values": [-123.7, -122.5, -101.8]}, {"atom": "O93", "isotope": "O-17", "isotropic": -28.9, "principal_values": [-119.3, 15.8, 16.8]}], "included_correction_for_periodic_images_eV": 0.0, "near_atoms_angstrom": {"O121": [1.16, -0.56, -0.2], "Zn58": [-0.68, -1.26, 0.06], "O256": [-1.28, 0.9, -0.3], "In34": [1.34, 0.56, 1.49], "O257": [-1.12, -1.28, -1.95], "O231": [0.97, 2.55, 1.01], "Ga5": [0.72, -1.25, -2.56], "Zn42": [-2.72, 0.58, 0.95], "O227": [-2.32, -1.25, 1.42], "In32": [-1.66, 0.93, -2.32], "In35": [-0.85, 2.96, 0.16], "O135": [0.3, 0.61, -3.06], "O195": [0.1, 0.45, 3.12], "O238": [-0.32, -3.06, 0.84], "Zn48": [3.07, -0.75, -0.53], "O243": [1.8, -1.51, 2.45], "O271": [2.57, -1.18, -2.33], "O96": [0.8, -3.31, -2.31], "O87": [-4.49, 0.01, 0.28], "In27": [-2.35, -2.8, -2.62], "O76": [4.38, 0.84, -0.98], "O80": [-3.82, 1.19, -2.29], "O247": [4.32, -1.94, 0.59], "O198": [-3.98, -2.47, -1.11], "O89": [1.0, -1.99, -4.38], "In9": [3.24, -2.96, -3.02], "In26": [-5.0, -0.45, -1.82], "O69": [-3.72, -1.6, -3.75], "Al143": [0.55, -3.88, -4.04], "Al160": [1.27, -0.74, -5.56], "O128": [4.12, -4.19, -1.64], "O93": [5.13, -1.79, -3.09], "O92": [2.33, -4.67, -3.94], "O97": [4.17, -3.21, -5.06], "Al170": [-5.12, -2.62, -4.51]}}, "change of HSE06's formation energy in a cell of twice the area, eV": 0.05, "higher_forms_without_the_electronic_search": {"HSE06": [{"eV_higher": 0.34, "net_spin_moment_mu_B": 1, "new_bonds_angstrom": {"Ga5–O271": 1.84, "In9–O271": 2.11, "Zn48–O67": 2.16, "Zn48–O271": 1.85, "Zn58–O121": 1.96, "O93–Al170": 1.85}, "broken_bonds_angstrom": {"Ga5–O121": 2.53, "Zn48–O93": 3.29, "Zn48–O121": 2.76, "Zn58–O256": 2.53}}], "r²SCAN": [{"eV_higher": 0.22, "net_spin_moment_mu_B": 1, "new_bonds_angstrom": {"Ga5–O271": 1.87, "In9–O271": 2.05, "Zn48–O271": 1.9, "Zn58–O121": 2.05, "O93–Al170": 1.83}, "broken_bonds_angstrom": {"Ga5–O89": 2.53, "Zn48–O93": 3.43}}, {"eV_higher": 0.35, "net_spin_moment_mu_B": 1, "new_bonds_angstrom": {"Ga5–O271": 1.85, "In9–O271": 2.11, "Zn48–O67": 2.17, "Zn48–O271": 1.85, "Zn58–O121": 1.95, "O93–Al170": 1.85}, "broken_bonds_angstrom": {"Ga5–O121": 2.43, "Zn48–O93": 3.28, "Zn48–O121": 2.7, "Zn58–O256": 2.47, "Al165–O222": 2.57}}]}}, {"charge": "−2", "formation_energy_eV": {"HSE06": 3.58, "HISS": 4.39, "r²SCAN": 1.75}, "in_HSE06": {"net_spin_moment_mu_B": 0, "atoms": [{"atom": "O271", "bonds_angstrom": {"Ga5": 1.82, "Zn48": 1.91, "In9": 2.042}, "bond_angles_degrees": [104.9, 113.0, 119.9], "iao_charge": -0.95}, {"atom": "Ga5", "bonds_angstrom": {"O271": 1.82, "O257": 1.897, "O89": 1.953, "O135": 1.99, "O96": 2.094}, "iao_charge": 1.07, "iao_charge_in_the_clean_stack": 1.07}, {"atom": "O121", "bonds_angstrom": {"Zn48": 1.957, "Zn58": 1.96, "In34": 2.007}, "bond_angles_degrees": [99.0, 103.3, 151.5], "iao_charge": -1.12, "iao_charge_in_the_clean_stack": -0.97}, {"atom": "In9", "bonds_angstrom": {"O271": 2.042, "O128": 2.071, "O93": 2.073, "O92": 2.162, "O97": 2.336}, "iao_charge": 1.21, "iao_charge_in_the_clean_stack": 1.19}, {"atom": "O89", "bonds_angstrom": {"Al160": 1.742, "Ga5": 1.953, "Al143": 1.995}, "bond_angles_degrees": [99.0, 111.5, 149.1], "iao_charge": -0.86, "iao_charge_in_the_clean_stack": -0.82}, {"atom": "Zn48", "bonds_angstrom": {"O271": 1.91, "O121": 1.957, "O76": 2.054, "O247": 2.099}, "bond_angles_degrees": [85.9, 99.8, 102.1, 119.4, 123.6, 126.5], "iao_charge": 1.52, "iao_charge_in_the_clean_stack": 1.52}, {"atom": "O93", "bonds_angstrom": {"Al170": 1.812, "In26": 2.031, "In9": 2.073}, "bond_angles_degrees": [106.6, 107.3, 143.9], "iao_charge": -0.88, "iao_charge_in_the_clean_stack": -0.98}, {"atom": "Al151", "bonds_angstrom": {"O236": 1.789, "O217": 1.812, "O139": 1.885, "O125": 1.899, "O73": 1.901}, "iao_charge": 1.31, "iao_charge_in_the_clean_stack": 1.32}], "new_bonds_angstrom": {"Ga5–O271": 1.82, "In9–O271": 2.04, "Zn48–O271": 1.91, "Zn58–O121": 1.96, "O73–Al151": 1.9, "O93–Al170": 1.81, "O139–Al141": 2.13}, "broken_bonds_angstrom": {"Ga5–O121": 2.71, "In9–O89": 2.84, "Zn48–O93": 3.3, "Al151–O233": 2.63}, "largest_move_of_a_host_atom_angstrom": {"within 5 Å": 1.15, "beyond": 0.51}, "included_correction_for_periodic_images_eV": 0.14, "near_atoms_angstrom": {"O121": [1.15, -0.52, -0.09], "Zn58": [-0.67, 0.06], "O256": [-1.31, 0.91, -0.34], "In34": [1.35, 0.6, 1.56], "O257": [-1.13, -1.31, -1.93], "O231": [0.94, 2.57, 1.05], "Zn42": [-2.74, 0.57, 0.91], "Ga5": [0.63, -1.29, -2.63], "O227": [-2.33, 1.43], "In32": [-1.72, 0.9, -2.35], "In35": [-0.85, 2.96, 0.13], "Zn48": [3.04, -0.71, -0.56], "O135": [0.22, 0.6, -3.13], "O238": [-0.34, -3.07, 0.86], "O195": [0.14, 0.49, 3.22], "O243": [1.78, -1.53, 2.51], "O271": [2.42, -1.18, -2.31], "O96": [0.78, -3.35], "O76": [4.35, 0.82, -0.98], "O247": [4.28, -1.94, 0.6], "O89": [0.93, -2.01, -4.42], "In9": [3.18, -2.95, -2.97], "In26": [-4.89, -0.59, -1.95], "Al143": [0.54, -3.93, -4.06], "Al160": [1.25, -0.74, -5.57], "O93": [4.92, -1.83, -3.04], "O128": [4.05, -4.27, -1.63], "O73": [-0.11, 0.25, -6.12], "O92": [2.32, -4.67, -3.97], "Al170": [-5.07, -2.5, -4.38], "O97": [4.19, -3.2, -5.07], "O139": [-1.58, 2.0, -7.05], "Al151": [-0.22, 0.98, -7.88], "O236": [1.03, 2.24, -7.69], "O217": [0.83, -0.22, -8.74], "O125": [-1.64, 0.22, -8.89]}}, "change of HSE06's formation energy in a cell of twice the area, eV": 0.08, "higher_forms_without_the_electronic_search": {"r²SCAN": [{"eV_higher": 0.39, "net_spin_moment_mu_B": 0, "new_bonds_angstrom": {"Ga5–O271": 1.82, "In9–O271": 2.07, "Zn48–O271": 1.88, "Zn58–O121": 2.04, "O93–Al170": 1.82}, "broken_bonds_angstrom": {"Ga5–O89": 2.68, "Zn48–O93": 3.28}}, {"eV_higher": 0.58, "net_spin_moment_mu_B": 0, "new_bonds_angstrom": {"In32–O271": 2.14, "Zn46–O271": 2.01, "O73–Al151": 1.86, "O135–Al160": 2.11, "O139–Al141": 2.16, "Al170–O222": 2.18, "Al181–O271": 1.81}, "broken_bonds_angstrom": {"Zn46–O92": 3.1, "O97–Al187": 2.53, "Al151–O233": 2.65, "Al165–O222": 2.77}}, {"eV_higher": 0.62, "net_spin_moment_mu_B": 0, "new_bonds_angstrom": {"In32–O271": 2.13, "In35–O65": 2.25, "In35–O271": 2.17, "O73–Al151": 1.85, "O135–Al160": 2.02, "Al181–O271": 1.77}, "broken_bonds_angstrom": {"In35–O91": 2.84, "Al151–O233": 2.67}}]}}], "charges_tried_and_not_held": {"HISS": {"−1": "the charge or a change of bonds went elsewhere in the stack"}, "r²SCAN": {"+2": "a hole lay in the stack's own filled states, wholly or in part", "+1": "the charge or a change of bonds went elsewhere in the stack"}}, "agreement_of_the_functionals": {"values_of_U_of_one_sign": "1 of 1", "formation_energies_of_one_sign": "3 of 3"}, "run_times": ["r²SCAN relaxation in our DFT code, 26 runs (270 to 271 atoms): 64 to 1,079 s each on 16 vCPUs (AMD EPYC, AMD EPYC 9755, Intel Xeon, Intel Xeon 6975P-C, Intel Xeon Platinum 8488C).", "search of the defect's forms with the learned potential PET-MAD, 2 runs (271 atoms): 496 to 517 s each on 16 vCPUs (AMD EPYC).", "r²SCAN single point with a search for lower states in our DFT code, 4 runs (270 to 271 atoms): 129 to 748 s each on 16 vCPUs (AMD EPYC, Intel Xeon).", "r²SCAN rough single points on the proposed forms in our DFT code, 6 runs (271 atoms): 119 to 333 s each on 16 vCPUs (AMD EPYC, Intel Xeon).", "relaxations with a learned potential, and not DFT, 6 runs (271 atoms): 11 to 14 s each on one shared H100.", "HSE06 relaxation in our DFT code, 2 runs (270 to 540 atoms): 25 to 32 s each on one H200.", "HSE06 single point with a search for lower states in our DFT code, 4 runs (270 to 271 atoms): 598 to 1,043 s each on 32 vCPUs (AMD EPYC, AMD EPYC 9755).", "HSE06 relaxation in our DFT code, 2 runs (271 atoms): 419 to 567 s each on 16 vCPUs (AMD EPYC, Intel Xeon 6975P-C).", "HSE06 relaxation in our DFT code (271 atoms): 759 s on 32 vCPUs (AMD EPYC).", "r²SCAN relaxation in our DFT code (271 atoms): 28 s on one H100.", "r²SCAN single point with a search for lower states in our DFT code, 2 runs (271 atoms): 14 to 15 s each on one H100.", "HSE06 relaxation in our DFT code, 5 runs (271 to 541 atoms): 41 to 114 s each on one H100.", "HSE06 single point with a search for lower states in our DFT code, 3 runs (271 atoms): 40 to 114 s each on one H100.", "HISS single point with a search for lower states in our DFT code, 2 runs (270 to 271 atoms): 730 to 909 s each on 32 vCPUs (AMD EPYC, Intel Xeon).", "HISS single point with a search for lower states in our DFT code, 2 runs (271 atoms): 85 to 104 s each on one H100.", "TASK single point with a search for lower states in our DFT code, 2 runs (270 to 271 atoms): 136 to 271 s each on 16 vCPUs (AMD EPYC, Intel Xeon).", "TASK single point with a search for lower states in our DFT code, 2 runs (271 atoms): 14 to 16 s each on one H100."]}